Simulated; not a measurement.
{"formula": "Li2Pd3B", "space_group": "P4_332", "property": "the elastic constants, and the bulk, shear and Young's moduli, in HSE06", "method": {"name": "small strains in HSE06, starting from the crystal as relaxed in HSE06", "program": "dft", "run_in": "HSE06", "as_run": ["There are no elastic constants in HSE06. A strained cell's energy doesn't fit a stress that is linear in the strain, as happens near an instability. That was in r²SCAN at the hybrid's lattice, where the cells are first relaxed, so none was run in the hybrid."], "in_general": "The crystal is relaxed in HSE06, with D3 dispersion if its ground state is in HSE06+D3 or has layers, chains or molecules, and strained slightly along each independent direction, in its magnetic order. Each cell's atoms are relaxed on a coarse k-mesh, and r²SCAN's change of stress on a fine one corrects for that, except in magnetic, correlated or nearly gapless insulators. The moduli are Hill's means at 0 K. The DFT code relaxes the crystal and each strained cell's atoms, and gives the stresses. Our own scripts combine them and fit the constants."}, "structure": {"cell": {"a": 6.771}, "sites": [["Li", "8c", 0.4445, 0.4445, 0.4445], ["Pd", "12d", 0.125, 0.696, 0.554], ["B", "4a", 0.125, 0.125, 0.125]], "relaxed_in": "HSE06", "starting_structure": "a measured one from the Crystallography Open Database"}, "values": {"bulk_modulus_in_HSE06_in_GPa": null, "shear_modulus_in_HSE06_in_GPa": null, "Young's_modulus_in_HSE06_in_GPa": null}, "notes_on_the_results": {"notes": ["There are no elastic constants in HSE06. A strained cell's energy doesn't fit a stress that is linear in the strain, as happens near an instability. That was in r²SCAN at the hybrid's lattice, where the cells are first relaxed, so none was run in the hybrid."]}, "run_times": {"this_calculation": ["r²SCAN relaxation in a fixed cell for the elastic constants, 3 runs (24 atoms, 9×9×9 k-mesh): from 70 s (3 steps) to 9.6 min (12 steps) on 16 vCPUs (AMD EPYC), summing to 19 min."]}}